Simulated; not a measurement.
{"formula": "RbMn3O6", "space_group": "C2/m", "property": "refractive index and optical absorption", "method": {"name": "r²SCAN+U by independent particles, moved to HSE06's gap, without excitons, local fields, phonons or spin–orbit coupling", "program": "dft", "known_error": "We have no test on magnets, and in our tests on 54 other crystals with direct gaps over 1.2 eV, it missed the refractive index measured below the gap by 3% on average."}, "notes": ["In a magnet one shift for all transitions is crude, and those within an ion's own shell, which colour many such crystals, are missing.", "The onsets share the error of HSE06's gap. In our tests on 44 magnetic insulators of 3d metals, HSE06 missed the measured gap, mostly an edge of absorption, by 0.7 eV on average, and was usually too wide.", "The remaining notes are on the crystal's structure and ground state.", "In our tests on oxides, the gap in r²SCAN with a U missed measured ones by 0.5 eV on average, and was about as often too wide as too narrow.", "r²SCAN+U can choose the wrong magnetic order, or give one to a crystal that really has none."], "caution": "Some of these results are doubtful; see the notes after them.", "structure": {"cell": {"a": 5.135, "b": 8.564, "c": 7.071, "beta": 106.46}, "sites": [["Rb", "2a", 0, 0, 0], ["Mn", "2d", 0, 0.5, 0.5], ["Mn", "4h", 0, 0.1651, 0.5], ["O", "4i", 0.1907, 0, 0.6538], ["O", "8j", 0.2278, 0.3316, 0.6403]], "relaxed_in": "r²SCAN+U (U = 1.7 eV on Mn)", "starting_structure": "a calculated one, made by putting other elements into a structure from the Materials Project or the Crystallography Open Database and relaxing it with the learned potential PET-OMat"}, "values": {"refractive_index_at_long_wavelengths": 2.03, "electronic_permittivity": 4.1, "refractive_index_at_589_nm": 2.11, "refractive_index_at_589_nm_by_polarisation": {"nearly perpendicular to the ab plane": 1.86, "at 6° from a": 2.18, "along b": 2.28}, "birefringence_at_long_wavelengths": 0.356, "birefringence_at_589_nm": 0.421, "abbe_number": null, "onset_of_direct_absorption_at_1_per_μm_eV": 2.7, "onset_above_band_gap_eV": 0.12, "onset_of_direct_absorption_at_10_per_μm_eV": 4.36, "direct_absorption_at_589_nm_per_μm": 0, "efficiency_of_an_ideal_solar_cell_0.5_μm_thick_by_direct_absorption_percent": 4.0}, "ground_state": {"method": "r²SCAN+U", "program": "dft", "energy_above_hull_meV_per_atom": 0, "magnetic_order": "antiferromagnetic"}, "notes_on_the_results": {"notes": ["Every transition is moved up by 1.30 eV, which makes the least direct gap 2.70 eV, as in HSE06. The band gap in HSE06 is 2.58 eV, and without phonons nothing is absorbed between the two.", "The transition across r²SCAN+U's least direct gap is weak: its Kane energy 2|p|²/m is 0.02 eV, as a mean over polarisations. The first transition at that point whose mean Kane energy is 1 eV or more lies 2.99 eV higher.", "Some polarisation reaches 1 per μm at 2.70 eV, but from 2.92 to 3.20 eV none does, and only at 4.38 eV do they all. The first polarisation lies at 4° from a and the last nearly perpendicular to the ab plane, 80° apart. In between, the strongest absorption falls back to 0.00 per μm, at 3.48 eV.", "Up to 10 eV, the mean ε₂, smoothed by 0.1 eV, has peaks of 0.63 at 3.7 eV, 6.2 at 4.9 eV, 6.0 at 5.4 eV and 4.6 at 6.7 eV.", "The mean index rises by 0.0813 from 656 to 486 nm, for an Abbe number of 13.7, which doesn't count, since the crystal absorbs at or near those wavelengths.", "Sunlight (AM1.5G) offers 5.2 mA/cm² above the band gap of 2.58 eV, of which a film 500 nm thick on a mirror, with no reflection at its front, absorbs 1.9 by direct transitions. With only the radiative loss of a perfect absorber with that gap, a film's efficiency would be 4.0%.", "A weaker band lies below the main absorption, and the onset at 1 per μm may be either's."]}, "run_times": {"this_property": ["HSE06 single point with band energies (20 atoms, 36 k-points, bands at 6 k-points, spin-polarised): 83 s on 16 vCPUs (Intel Xeon).", "r²SCAN+U single point with independent-particle optics (20 atoms, 180 k-points, 45-point k-mesh for the optics, 183 bands, k·p interpolation between the k-points, spin-polarised): 81 s on 16 vCPUs (AMD EPYC).", "r²SCAN+U single point with independent-particle optics (20 atoms, 180 k-points, 1 k-point for the optics, 57 empty bands, spin-polarised): 1.8 min on 16 vCPUs (Intel Xeon).", "Together these used 73 vCPU-minutes."]}}